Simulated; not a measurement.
{"formula": "Sc6CrO12", "space_group": "R-3", "property": "electric field gradients and quadrupole couplings", "method": {"name": "r²SCAN", "program": "dft", "known_error": "In our tests on 74 crystals, 83 quadrupole couplings of various elements lay typically 10% from the measured ones, and within 25% four times in five, though small ones can be far off."}, "notes": ["The gradients are for atoms at rest. Vzz is the tensor's principal value of largest size. A coupling is the size of eQVzz/h, for the isotope's tabulated quadrupole moment Q (Stone, IAEA, INDC(NDS)-0833, 2021). A site's number counts its element's sites in the structure's order."], "caution": "Some of these results are doubtful; see the notes after them.", "values": {"sites": {"Sc": {"Vzz_1e21_V_per_m2": -6.39, "asymmetry": 0.38, "Vzz_axis": "towards a neighbouring O", "isotope": "45Sc", "quadrupole_coupling_size_MHz": 34.0, "highest_NQR_line_MHz": 7.17}, "Cr": {"Vzz_1e21_V_per_m2": 1.18, "asymmetry": 0.0, "isotope": "53Cr", "quadrupole_coupling_size_MHz": 4.26, "highest_NQR_line_MHz": 2.13}, "O1": {"Vzz_1e21_V_per_m2": 2.9, "asymmetry": 0.59, "isotope": "17O", "quadrupole_coupling_size_MHz": 1.79, "highest_NQR_line_MHz": 0.508}, "O2": {"Vzz_1e21_V_per_m2": 2.3, "asymmetry": 0.96, "isotope": "17O", "quadrupole_coupling_size_MHz": 1.43, "highest_NQR_line_MHz": 0.38}}}, "structure": {"cell": {"a": 9.105, "c": 8.683}, "sites": [["Sc", "18f", 0.0392, 0.2549, 0.6417], ["Cr", "3a", 0, 0, 0], ["O", "18f", 0.0321, 0.1821, 0.8837], ["O", "18f", 0.0272, 0.2198, 0.3967]], "relaxed_in": "r²SCAN", "starting_structure": "a guess, made by putting other elements into a known structure and scaling its cell"}, "ground_state": {"method": "r²SCAN", "program": "dft", "energy_above_hull_meV_per_atom": 89, "magnetic_order": "none"}, "notes_on_the_results": {"notes": ["Where the asymmetry is near 1, Vzz's sign and axis say little.", "The remaining notes are on the crystal's structure and ground state.", "At its size, the gap in r²SCAN is typically 20 to 40% too narrow, by our tests, and can be under half the real one."]}, "run_times": {"this_property": ["r²SCAN single point with electric field gradients (19 atoms, 176 k-points): 20 s on 4 vCPUs (AMD EPYC)."]}}